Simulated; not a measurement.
{"formula": "MnCoNiSi", "space_group": "F-43m", "property": "optical response and colour of a metal", "method": {"name": "r²SCAN", "program": "dft", "known_error": "In our tests on 21 metals, its reflectance near 633 nm missed the measured one by 4 percentage points in the median, but by 19 to 28 in copper, TiN and AuAl₂, and in an earlier test by 38 in VN."}, "notes": ["The spectrum is that of independent particles, without local fields or spin–orbit coupling. The free electrons' damping isn't calculated, but taken as 0.1 eV. The transitions between bands are smeared by 0.1 eV, and their lifetimes, which would smooth peaks and dips, are left out.", "A reflectance is a flat surface's at normal incidence, and the colour is that of its mirror reflection in daylight. They and ε are means over polarisations. The film is free-standing and has that mean ε, and the sunlight is AM1.5G. The sphere is far smaller than the wavelength, and a value for a range is a mean over photon energy. The dip is the lowest clear local minimum from 390 to 750 nm, and its place is only rough.", "These are the figures of the magnetic order that is given, and can change much with that order. The plasma energy and colour can be far off if the moments are false.", "The lowest plasmon is taken as the first energy at which ε₁ rises through zero with an ε₂ under 2, or under 5 if that zero is sharp. The strongest peak of energy loss can lie far higher.", "The remaining notes are on the crystal's structure and ground state.", "r²SCAN puts the magnetic metals Cr, Fe and Co too low in energy beside many of their compounds, so one that has been made can seem unstable, most of all where that element is among its competing phases.", "r²SCAN can give a metal moments that are too large, or that the real one lacks, and can choose the wrong order."], "caution": "The crystal's structure or ground state is in some doubt; see the notes after the results.", "structure": {"cell": {"a": 5.672}, "sites": [["Mn", "4a", 0, 0, 0], ["Co", "4c", 0.25, 0.25, 0.25], ["Ni", "4d", 0.75, 0.75, 0.75], ["Si", "4b", 0.5, 0.5, 0.5]], "relaxed_in": "r²SCAN", "starting_structure": "a calculated one from the Alexandria database"}, "values": {"unscreened_plasma_energy_of_free_electrons_eV": 6.08, "lowest_plasmon_eV": 1.41, "interband_onset_eV": null, "width_of_clear_window_above_plasmon_eV": 0.0, "reflectance_percent": {"450 nm": 38, "550 nm": 47, "633 nm": 41, "650 nm": 39}, "permittivity_at_633_nm": {"ε1": 14, "ε2": 11}, "dip_in_reflectance": {"wavelength_nm": 430, "reflectance_percent": 32}, "interband_ε2": {"0.5 eV": 3.7, "0.75 eV": 0.76, "1 eV": 0.55, "1.25 eV": 2.0, "1.5 eV": 3.3, "2 eV": 12, "3 eV": 9.0, "5 eV": 11}, "colour_CIELAB": {"L*": 74, "a*": -8, "b*": 6, "C*": 10}, "sunlight_absorbed_by_an_opaque_piece_percent": 48, "daylight_through_a_10_nm_film_percent": 25, "absorption_of_a_small_sphere_in_water_um2_per_um3": {"400 to 700 nm": 12, "700 to 1350 nm": 12}, "mean_interband_ε2_from_800_to_2500_nm": 1.6}, "ground_state": {"method": "r²SCAN", "program": "dft", "energy_above_hull_meV_per_atom": 43, "magnetic_order": "ferromagnetic"}, "notes_on_the_results": {"notes": ["With the transitions between bands, the lowest plasmon lies at 1.41 eV, where the mean ε₁ rises through zero and ε₂, with the free electrons' part, is 4.2. With such a loss a zero counts only if its width is under a fifth of its energy, and this one's width is 0.28 eV, which depends on the assumed damping.", "Up to 8 eV, the mean ε₂ of the transitions between bands has local peaks of 18 at 2.4 eV and 19 at 3.6 eV. It is already over 1 at 0.3 eV, the lowest energy that is looked at, so no onset is given. But it falls under 1 higher up. Counting only energies below 5 eV, it stays there longest from 0.67 eV, and that stretch ends at 1.12 eV. It is over 1 at the plasmon, so no clear window, in which it would stay under 1, opens there.", "Between 0.5 and 5 eV, a small sphere of it in water absorbs with its most prominent peak at 1.30 eV, where its cross-section for each volume is 35 μm² per μm³ and ε is −3.7 + 4.0i. By 5 eV that cross-section has risen further, to 48. The sphere's plasmon needs ε₁ near −3.5 and a small ε₂.", "The remaining notes are on the crystal's structure and ground state.", "The crystal's relaxation moved far from the starting structure.", "The crystal's relaxation began in space group I-4m2 with 4 atoms in the primitive cell, and ended within 0.03 Å of the higher symmetry of space group F-43m."]}, "run_times": {"this_property": ["r²SCAN single point with independent-particle optics (4 atoms, 17×17×17 k-mesh, 62 bands, k·p interpolation between the k-points, spin-polarised): 2.2 min on 4 vCPUs (Intel Xeon)."]}}